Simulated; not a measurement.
{"formula": "PbTiO3", "space_group": "P4mm", "property": "the gap's shift by zero-point motion and by warming, and its slope", "method": {"name": "the gap with temperature, starting from the crystal as relaxed in r²SCAN", "program": "VASP 6.6.1; our DFT code; the learned potential PET-OMAD", "settings": {"functional": "r2SCAN"}, "run_in": "r²SCAN", "in_general": "Second-order perturbation theory (Allen, Heine and Cardona, non-adiabatic) shifts the ground state's band edges by PBEsol's or r²SCAN's harmonic phonons, corrected for long polar waves. Thermal expansion comes from a learned potential, which relaxes the crystal itself, and its effect from the ground state's method. Anharmonicity, spin–orbit coupling and excitons are omitted. PBE's zero-point shifts mostly lie within 25% of measured ones (Miglio and others, 2020), and slopes are usually too gentle. A run that names no functional takes r²SCAN where the tool allows that for the crystal, and otherwise PBEsol. In our tests on 15 crystals, r²SCAN's zero-point shifts were 40% over measured ones at the median. PBEsol's shifts are ABINIT's or Quantum ESPRESSO 7.5's, with our own pseudopotentials. r²SCAN's are VASP's, from displaced supercells. Our scripts join the sums and work out α, the expansion, supercells' force constants and, outside ABINIT, the longest waves."}, "values": {"zero-point_shift_of_the_gap_with_r²SCAN's_phonons_in_meV": null, "shift_of_the_gap_at_300_K_from_the_static_crystal's_with_r²SCAN's_phonons_in_meV": null, "change_of_the_gap_with_temperature_near_300_K_with_r²SCAN's_phonons_in_meV/K": null, "change_of_the_gap_with_temperature_near_300_K_at_a_fixed_lattice_with_r²SCAN's_phonons_in_meV/K": -0.405, "zero-point_shift_of_the_gap_at_a_fixed_lattice_with_r²SCAN's_phonons_in_meV": -284, "shift_of_the_gap_at_300_K_at_a_fixed_lattice_with_r²SCAN's_phonons_in_meV": -361, "band_gap_at_300_K_with_r²SCAN's_phonons_in_eV": null, "Fröhlich_coupling_α_of_the_more_strongly_coupled_carrier_with_r²SCAN's_phonons": 2.5}, "structure": {"cell": {"a": 3.842, "c": 4.486}, "sites": [["Pb", "1a", 0, 0, 0], ["Ti", "1b", 0.5, 0.5, 0.4515], ["O", "1b", 0.5, 0.5, 0.8397], ["O", "2c", 0.5, 0, 0.3486]], "relaxed_in": "r²SCAN", "starting_structure": "a measured one from the Crystallography Open Database"}, "notes_on_the_results": {"notes": ["The gap with temperature, by the non-adiabatic theory of Allen, Heine and Cardona in VASP, with r²SCAN's electrons and harmonic phonons in the ground state's own cell. Relaxed again in this calculation, the atoms move by up to 0.01 Å. Between the ground state's band edges this calculation has a gap of 2.16 eV.", "At a fixed lattice, zero-point motion moves the valence edge (at X) by +126 meV and the conduction edge (at Z) by −157, and so the gap by −284. At 300 K these are +179, −182 and −361 meV.", "For comparison, the long-range field of polar phonons alone would bind a hole by 104 meV (α = 1.6, with ⟨√m⟩² = 0.59 electron masses), and an electron by 158 meV (α = 2.5, with ⟨√m⟩² = 1.4 electron masses). That is Fröhlich's αħω, with ε∞ = 5.9, ε₀ = 38.9 and a mean polar phonon of 65 meV. The Born charges and ε∞ are by perturbation theory in our DFT code, with r²SCAN.", "The phonons' mean energy is 39 meV. The atoms' root mean square displacements along one axis at 0 and 300 K are, in pm: O 6.1 and 9.6; Ti 3.9 and 7.5; Pb 3.5 and 9.4.", "The thermal expansion is left out, since in the learned potential PET-OMAD, which relaxes the structure in place of DFT, some modes change so steeply with strain that the approximation fails by 300 K, as it does near a soft mode or in a very anharmonic crystal. Taken at face value it gives a mean linear coefficient of 5.4 × 10⁻⁶/K.", "Without the expansion there are no totals. At a fixed lattice, the gap changes by −0.405 meV/K near 300 K.", "The phonons were calculated in one supercell, of 80 atoms and with one wave vector for its electrons, and interpolated to a mesh of 20×20×16, with a correction for longer polar waves. Halving that mesh moves the shifts at 0 and 300 K by 21 and 9 meV, and the slope by 0.09 meV/K, so they are rough. The sum's broadening, of 20 meV, makes the polar phonons' part of the slope a tenth or two too steep. The interpolation has the atoms' dipoles but not their quadrupoles, which overstates the piezoelectric coupling to sound, and can steepen the gap's fall by a few hundredths of a meV/K. Spin–orbit coupling is left out, which with Pb can change an edge and its shift."]}, "run_times": {"this_calculation": ["Our DFT code, r²SCAN single point (5 atoms, 150 k-points): 3 s on 4 vCPUs (AMD EPYC).", "Our DFT code, r²SCAN DFPT permittivity and Born charges with their ground state (5 atoms, 150 k-points, further k-points of its own for the field's response): 5 s on 4 vCPUs (AMD EPYC).", "The learned potential PET-OMAD, relaxation, and quasi-harmonic phonons in supercells (5-atom unit cell): 50 s on 4 vCPUs (AMD EPYC)."]}}